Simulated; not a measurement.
{"formula": "TmNi10Si2", "space_group": "P4/nmm", "property": "optical response and colour of a metal", "method": {"name": "r²SCAN", "program": "our DFT code", "known_error": "In our tests on 21 metals, its reflectance near 633 nm missed the measured one by 4 percentage points in the median, but by 19 to 28 in copper, TiN and AuAl₂, and in an earlier test by 38 in VN."}, "notes": ["The spectrum is that of independent particles, without local fields or spin–orbit coupling. The free electrons' damping isn't calculated, but taken as 0.1 eV. The transitions between bands are smeared by 0.1 eV, and their lifetimes, which would smooth peaks and dips, are left out.", "A reflectance is a flat surface's at normal incidence, and the colour is that of its mirror reflection in daylight. They and ε are means over polarisations. The film is free-standing and has that mean ε, and the sunlight is AM1.5G. The sphere is far smaller than the wavelength, and a value for a range is a mean over photon energy.", "These are the figures of the magnetic order that is given, and can change much with that order. The plasma energy and colour can be far off if the moments are false. The 4f electrons of Tm are held in the core, so every transition from or to them is missing.", "The lowest plasmon is taken as the first energy at which ε₁ rises through zero with an ε₂ under 2, or under 5 if that zero is sharp. The strongest peak of energy loss can lie far higher. Over 8 eV ε₁ often grazes zero, so the plasmon can be many eV wide, and another zero could have counted. Its energy hasn't been tested against measurement.", "The remaining notes are on the crystal's structure and ground state.", "Tm is calculated as trivalent, with its 4f electrons held in the core, so their moment and levels are left out. Its PAW file is pslibrary's, regenerated with an added f projector that was set by agreement with VASP."], "caution": "The crystal's structure or ground state is in some doubt; see the notes after the results.", "values": {"unscreened_plasma_energy_of_free_electrons_eV": 3.05, "least_unscreened_plasma_energy_over_polarisations_eV": 2.79, "polarisation_of_plasmon_and_onset": "across c", "lowest_plasmon_eV": 16.6, "interband_onset_eV": null, "reflectance_percent": {"450 nm": 59, "550 nm": 61, "633 nm": 61, "650 nm": 61}, "permittivity_at_633_nm": {"ε1": -5.7, "ε2": 23}, "interband_ε2": {"0.5 eV": 87, "0.75 eV": 66, "1 eV": 45, "1.25 eV": 34, "1.5 eV": 28, "2 eV": 23, "3 eV": 12, "5 eV": 5.9}, "plasmonic_quality_−ε1/ε2_at_633_nm": 0.25, "colour_CIELAB": {"L*": 82, "a*": 0, "b*": 1, "C*": 1}, "sunlight_absorbed_by_an_opaque_piece_percent": 36, "daylight_through_a_10_nm_film_percent": 20, "width_of_hyperbolic_range_eV": 0.0, "absorption_of_a_small_sphere_in_water_um2_per_um3": {"400 to 700 nm": 15, "700 to 1350 nm": 4.5}, "mean_interband_ε2_from_800_to_2500_nm": 49}, "structure": {"origin_choice": 2, "cell": {"a": 8.059, "c": 4.624}, "sites": [["Tm", "2c", 0.25, 0.25, 0.2206], ["Ni", "4d", 0, 0, 0], ["Ni", "8i", 0.25, 0.0272, 0.7295], ["Ni", "8i", 0.25, 0.6026, 0.2391], ["Si", "4e", 0, 0, 0.5]], "relaxed_in": "r²SCAN", "starting_structure": "a measured one from the Crystallography Open Database"}, "ground_state": {"method": "r²SCAN", "program": "our DFT code", "energy_above_hull_meV_per_atom": 6, "magnetic_order_without_4f_moments": "ferromagnetic", "kind_of_order_is_decided_in_this_method": false}, "notes_on_the_results": {"notes": ["The free electrons' plasma energy is 3.05 eV (3.2 across c and 2.8 along c). The plasmon is given for light polarised across c, where the crystal conducts best. That polarisation's ε₁ first rises through zero at 6.27 eV, but with an ε₂ of 4.5 that is too damped to count as a plasmon. With such a loss a zero counts only if its width is under a fifth of its energy, and this one's width is 4.77 eV. The lowest zero that is sharp, or has little loss, is the plasmon at 16.60 eV.", "For light polarised across c, the ε₂ of the transitions between bands is already over 1 at 0.3 eV, the lowest energy that is looked at, so no onset is given. A clear window, in which it stays under 1 just above the plasmon, is looked for only where the plasmon lies under 5 eV.", "At 633 nm, depending on the polarisation, it reflects 60% across c and 63% along c, a contrast of 3 points.", "The absorption of a small sphere of it in water has no strong, clear peak between 0.5 and 5 eV, but rises to 77 μm² per μm³ by 5 eV. The sphere's plasmon needs ε₁ near −3.5 and a small ε₂.", "From 6.28 eV to 6.97 eV, ε₁ is negative for one polarisation and positive for another, and that is the widest of several such stretches. But to count as hyperbolic it has to be larger in size than ε₂ in both, and no such range is 0.05 eV wide. Within that stretch it comes nearest at 6.80 eV, where ε is 0.43 + 4.4i across c and −0.40 + 4.2i along c.", "The remaining notes are on the crystal's structure and ground state.", "The magnetic order is undecided, since the lowest states are too close to rank with confidence. DFT often gives a metal weak moments, outside its 4f shells, that the real one lacks, so this one's may not be real. In the real crystal, ordered 4f spins can induce such weak moments, and set their order."]}, "run_times": {"this_property": ["Our DFT code, r²SCAN single point with independent-particle optics (26 atoms, 300 k-points, 150-point k-mesh for the optics, 411 bands, k·p interpolation between the k-points, spin-polarised): 4.5 min on 16 vCPUs (AMD EPYC)."]}}